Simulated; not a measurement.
{"formula": "Na3Sc3UTe8", "space_group": "R-3m", "property": "orbital make-up of the electronic states", "method": {"name": "r²SCAN+rVV10, with Löwdin's projections of the states", "program": "our DFT code", "known_error": "In our tests on 61 crystals, our DFT code and VASP agreed within 0.05 eV on a centre and 1 point on a share nine times in ten, but another choice of orbitals often changes a share by 10 to 60% of itself, and typically moves a centre by 0.1 eV, or by 0.3 for an early metal's d and 0.7 for a metal's p."}, "notes": ["Our DFT code projects the states on free atoms' orbitals, made orthogonal by Löwdin's method, and our own script averages over energy, so counts and shares are approximate.", "A shell's centre is the mean energy of the middle 80% of its filled states, over all its element's atoms, and its marks are the means around their 10% and 90% points. Its count includes its share of the bonds, so a formally empty shell has one too.", "Energies are from the valence-band top, and states are counted down to −12 eV, or −17 for Sc 3d, U 6d, Te 5s and Te 5p. A shell may have gaps between its marks, so its centre is a mean and needn't be a level. Weight in a distant band can pull a mark far out, and the centre too.", "In reality the 5f states of U are much changed by spin–orbit coupling and by correlation, which are left out, so their figures are only a rough guide.", "The shares of the highest filled and the lowest empty state are means over any states that are degenerate with them. Those within 0.3 eV can differ, since a flatter band nearby can outweigh that state.", "The rest of the states lies in shells that aren't named, such as most elements' outer s, or in no orbital, as between the atoms. Most metals' empty p shells aren't projected on, so their neighbours' counts and shares take in part of that weight.", "The d shells of Sc and U are wide enough to take in part of the neighbours' states, so their weight in the filled states can be too high.", "These states are calculated without spin–orbit coupling, which would split Te 5p.", "The remaining notes are on the crystal's structure and ground state.", "A partly filled 5f shell has several states in r²SCAN, and a calculation can end in one that is up to 0.1 eV per atom above the lowest, with another gap and another ranking of the magnetic orders.", "The ground state's moments on uranium are the spins alone, without the orbital moments that spin–orbit coupling brings. The real moments on uranium, and their order, may be quite different, or they may vanish.", "Spin–orbit coupling, which is left out, splits the 5f bands of uranium, and may change the band gap markedly.", "r²SCAN+rVV10 can choose the wrong magnetic order, or give one to a crystal that really has none."], "caution": "The crystal's structure or ground state is in some doubt; see the notes after the results.", "values": {"filled_shells": {"Sc 3d": {"electrons_per_atom": 1.7, "centre_eV": null, "lower_mark_eV": null, "upper_mark_eV": -1.4}, "U 6d": {"electrons_per_atom": 2.5, "centre_eV": null, "lower_mark_eV": null, "upper_mark_eV": -1.6}, "U 5f": {"electrons_per_atom": 2.9, "centre_eV": -0.77, "lower_mark_eV": -2.0, "upper_mark_eV": -0.2}, "Te 5s": {"electrons_per_atom": 1.8, "centre_eV": -10.75, "lower_mark_eV": -11.2, "upper_mark_eV": -9.7}, "Te 5p": {"electrons_per_atom": 4.7, "centre_eV": -2.34, "lower_mark_eV": -3.7, "upper_mark_eV": -1.1}}, "shares_within_0.3_eV_of_the_valence_band_top_percent": {"U 5f": 60, "Te 5p": 31, "Sc 3d": 6, "U 6d": 1, "the rest": 1}, "shares_within_0.3_eV_of_the_conduction_band_bottom_percent": {"U 5f": 68, "Te 5p": 15, "Sc 3d": 13, "U 6d": 1, "the rest": 2}, "shares_of_the_highest_filled_state_percent": {"Te 5p": 51, "U 5f": 45, "Sc 3d": 3, "the rest": 1}, "shares_of_the_lowest_empty_state_percent": {"U 5f": 73, "Te 5p": 12, "Sc 3d": 11, "U 6d": 1, "Te 5s": 1, "the rest": 2}}, "structure": {"cell": {"a": 8.475, "c": 22.121}, "sites": [["Na", "9d", 0.5, 0, 0.5], ["Sc", "9e", 0.5, 0, 0], ["U", "3a", 0, 0, 0], ["Te", "6c", 0, 0, 0.2588], ["Te", "18h", 0.1593, 0.8407, 0.5899]], "relaxed_in": "r²SCAN+rVV10", "starting_structure": "a calculated one from the Alexandria database"}, "ground_state": {"method": "r²SCAN+rVV10", "program": "our DFT code", "energy_above_hull_meV_per_atom": 31, "magnetic_order": "antiferromagnetic"}, "notes_on_the_results": {"notes": ["Part of Sc 3d lies far down, among the s bands, which pull its lower mark down to −6.8 eV, and can pull its centre too, which comes out at −2.38 eV, so neither is given as a value.", "Part of U 6d lies far down, among the s bands, which pull its lower mark down to −10.8 eV, and can pull its centre too, which comes out at −3.56 eV, so neither is given as a value.", "The remaining notes are on the crystal's structure and ground state.", "In its magnetic order, a distortion strains the crystal by up to 0.3%, which is averaged out in the structure that is given.", "In r²SCAN+rVV10, a gap as narrow as this crystal's is often half the real one, or less."]}, "run_times": {"this_property": ["Our DFT code, r²SCAN+rVV10 single point with density of states (30 atoms, 48 k-points, 256-point k-mesh for the density of states, spin-polarised): 17 min on 16 vCPUs (AMD EPYC)."]}}